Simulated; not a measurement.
{"formula": "Gd3MoO7", "space_group": "Pnma", "property": "magnetic ground state among collinear orders", "method": {"name": "r²SCAN+U (U = 2.7 eV on Mo)", "program": "dft", "known_error": "On oxides and halides with a U in our tests, it told rightly whether a magnet has a net moment or is an antiferromagnet in 158 of 184, missed measured ordered moments by 0.3 μB on average, and gave an order to 10 of 11 that really have none. Its competing phases and elements may have used any of our builds. Put on one zero, their energies agreed within 0.13 meV per atom in nine of ten, but about one magnetic run in fifty ended in another state."}, "notes": ["The moments are spins alone, and a site's is that within a sphere whose radius is about 0.4 of its atom's shortest bond. That holds only a third to three quarters of a 4d or 5d ion's spin.", "A label such as Gd1 counts that element's sites, in the structure's order.", "The gap in r²SCAN+U may be too narrow, but a U on Mo or W can also open a gap in a crystal that is really a metal."], "caution": "Some of these results are doubtful; see the notes after them.", "structure": {"cell": {"a": 7.396, "b": 10.666, "c": 7.543}, "sites": [["Gd", "4c", 0.017, 0.25, 0.2], ["Gd", "8d", 0.2466, 0.5256, 0.0417], ["Mo", "4c", 0.4959, 0.25, 0.7548], ["O", "4c", 0.2449, 0.25, 0.6505], ["O", "8d", 0.0398, 0.1262, 0.9498], ["O", "8d", 0.0454, 0.6086, 0.3952], ["O", "8d", 0.2396, 0.6164, 0.7684]], "relaxed_in": "r²SCAN+U (U = 2.7 eV on Mo)", "starting_structure": "a calculated one from the Alexandria database"}, "values": {"magnetic_order": "ferrimagnetic", "kind_of_order_is_decided_in_this_method": true, "net_moment_μB_per_formula_unit": 8.0, "magnetisation_T": 0.63, "site_moments_μB": {"Gd1": -6.86, "Gd2": 6.85, "Mo": 0.52, "O1": 0.03}, "list_of_orders": [{"order": "the ground state's order (spins opposed in none of the Mo–Mo pairs at 3.70 Å, none at 6.49 Å, all of the Gd1–Gd2 pairs at 3.59 Å and none of the Gd2–Gd2 pairs at 3.81 Å)", "energy_meV_per_magnetic_atom": -1.8}, {"order": "spins opposed in none of the Mo–Mo pairs at 3.70 Å, all at 6.49 Å, half of the Gd1–Gd2 pairs at 3.59 Å and all of the Gd2–Gd2 pairs at 3.81 Å", "energy_meV_per_magnetic_atom": -1.1}, {"order": "spins opposed in none of the Mo–Mo pairs at 3.70 Å, all at 6.49 Å, 3/4 of the Gd1–Gd2 pairs at 3.59 Å and all of the Gd2–Gd2 pairs at 3.81 Å", "energy_meV_per_magnetic_atom": -1.0}, {"order": "parallel spins", "energy_meV_per_magnetic_atom": 0}, {"order": "spins opposed in all of the Mo–Mo pairs at 3.70 Å, none at 6.49 Å, all of the Gd1–Gd2 pairs at 3.59 Å and all of the Gd2–Gd2 pairs at 3.81 Å", "energy_meV_per_magnetic_atom": 0.2}, {"order": "Gd opposed to Mo", "energy_meV_per_magnetic_atom": 3.2}]}, "ground_state": {"method": "r²SCAN+U", "program": "dft", "energy_above_hull_meV_per_atom": 3}, "notes_on_the_results": {"notes": ["By their coarse meshes of k-points, the list's energies can be several meV off.", "Gd spins are opposed in all of the Gd1–Gd2 pairs at 3.59 Å and in none of the Gd2–Gd2 pairs at 3.74 Å.", "This is the lowest state found from 82 collinear starts. The list's distances and energies, per Gd or Mo atom, are from rougher runs with fewer k-points, on the structure relaxed from parallel spins. With the full k-points, and relaxed only where that promised a gain, this state lies 1.8 meV per Gd or Mo atom below parallel spins. Relaxing this order promised next to no gain, so its structure is the one to which the parallel start relaxed. The list leaves out further states, from −0.9 up.", "The electrons with a U may settle in several states, and this is the lowest that a search found in this cell. A run that starts from free atoms' orbitals, with high parallel spins, ends instead in another insulating state. That lies 20 meV per atom above the lowest state that a search of the orbitals finds, with both on a starting guess that a learned potential had relaxed and DFT hadn't."]}}